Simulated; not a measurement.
{"formula": "TiSnO4", "space_group": "I4_1md", "property": "Raman spectrum", "method": {"name": "harmonic modes at Γ, from force constants, Born charges and Raman tensors by perturbation theory in r²SCAN, with Placzek's formula for a powder's areas at 532 nm and 300 K, off resonance", "program": "The DFT code, with our own scripts for the modes, their symmetries and their areas", "known_error": "In our tests on 40 insulators, half of 110 measured Raman lines were met within 1.4%, and nine in ten within 7%; the line of largest area was the one that is measured strongest in 8 of 10 crystals (whose spectra we took from memory), and no efficiency was set against a measured one."}, "notes": ["Strongest means of largest area. Widths aren't calculated, and a narrow line may stand taller.", "Only a few kinds of bond are examined in naming a mode's motion, so it may also stretch others.", "Polar modes are given at their transverse frequencies, with only the Raman area that is scattered within about 15 cm⁻¹ of those. Their longitudinal and oblique waves scatter at other frequencies, and are left out of the lines, the total and the shares.", "The values leave out spin–orbit coupling.", "The remaining notes are on the crystal's structure and ground state.", "The gap in r²SCAN is typically 20 to 30% too narrow, by our tests."], "caution": "Some of these results are doubtful; see the notes after them.", "structure": {"cell": {"a": 6.618, "c": 6.177}, "sites": [["Ti", "4a", 0, 0, 0], ["Sn", "4a", 0, 0, 0.4978], ["O", "8b", 0, 0.1932, 0.7589], ["O", "8b", 0, 0.1965, 0.2363]], "relaxed_in": "r²SCAN", "starting_structure": "a calculated one from the Alexandria database"}, "values": {"lines_allowed_by_symmetry": 22, "strongest_line_cm-1": 589, "strongest_line_percent_of_area": 25, "strongest_line_efficiency_1e-9_per_cm_per_sr": 310, "total_efficiency_1e-9_per_cm_per_sr": 1200, "lines": [{"frequency_cm-1": 79, "symmetry": "E", "area_percent_of_strongest": 17, "kinetic_energy_and_motion": "Ti 57%, Sn 33%"}, {"frequency_cm-1": 136, "symmetry": "B2", "area_percent_of_strongest": 2, "kinetic_energy_and_motion": "O 100%"}, {"frequency_cm-1": 147, "symmetry": "B1", "area_percent_of_strongest": 3, "kinetic_energy_and_motion": "Sn 70%, Ti 23%"}, {"frequency_cm-1": 148, "symmetry": "E", "area_percent_of_strongest": "<1", "kinetic_energy_and_motion": "O 61%, Ti 25%; stretches Ti–O"}, {"frequency_cm-1": 235, "symmetry": "E", "area_percent_of_strongest": 11, "kinetic_energy_and_motion": "Sn 59%, O 23%, Ti 18%"}, {"frequency_cm-1": 255, "symmetry": "E", "area_percent_of_strongest": 5, "kinetic_energy_and_motion": "O 84%, Sn 16%"}, {"frequency_cm-1": 270, "symmetry": "B2", "area_percent_of_strongest": "<1", "kinetic_energy_and_motion": "O 100%"}, {"frequency_cm-1": 335, "symmetry": "A1", "area_percent_of_strongest": 2, "kinetic_energy_and_motion": "O 73%, Sn 26%; stretches Ti–O and Sn–O"}, {"frequency_cm-1": 344, "symmetry": "E", "area_percent_of_strongest": "<1", "kinetic_energy_and_motion": "Ti 61%, O 26%"}, {"frequency_cm-1": 385, "symmetry": "A1", "area_percent_of_strongest": 3, "kinetic_energy_and_motion": "Ti 77%, Sn 17%; stretches Ti–O"}, {"frequency_cm-1": 385, "symmetry": "B1", "area_percent_of_strongest": 6, "kinetic_energy_and_motion": "Ti 74%, Sn 24%"}, {"frequency_cm-1": 438, "symmetry": "E", "area_percent_of_strongest": 100, "kinetic_energy_and_motion": "O 99%"}, {"frequency_cm-1": 457, "symmetry": "E", "area_percent_of_strongest": 4, "kinetic_energy_and_motion": "O 79%, Ti 15%; stretches Ti–O"}, {"frequency_cm-1": 460, "symmetry": "B1", "area_percent_of_strongest": 44, "kinetic_energy_and_motion": "O 99%; stretches Ti–O"}, {"frequency_cm-1": 493, "symmetry": "A1", "area_percent_of_strongest": 71, "kinetic_energy_and_motion": "O 96%; stretches Sn–O and Ti–O"}, {"frequency_cm-1": 507, "symmetry": "B1", "area_percent_of_strongest": 9, "kinetic_energy_and_motion": "O 94%; stretches Sn–O"}, {"frequency_cm-1": 515, "symmetry": "E", "area_percent_of_strongest": 3, "kinetic_energy_and_motion": "O 98%; stretches Sn–O and Ti–O"}, {"frequency_cm-1": 589, "symmetry": "A1", "area_percent_of_strongest": 100, "kinetic_energy_and_motion": "O 100%; stretches Sn–O"}, {"frequency_cm-1": 606, "symmetry": "E", "area_percent_of_strongest": 6, "kinetic_energy_and_motion": "O 94%; stretches Sn–O"}, {"frequency_cm-1": 705, "symmetry": "B1", "area_percent_of_strongest": 5, "kinetic_energy_and_motion": "O 98%; stretches Sn–O and Ti–O"}, {"frequency_cm-1": 707, "symmetry": "A1", "area_percent_of_strongest": 4, "kinetic_energy_and_motion": "O 98%; stretches Sn–O and Ti–O"}, {"frequency_cm-1": 780, "symmetry": "B1", "area_percent_of_strongest": 4, "kinetic_energy_and_motion": "O 100%; stretches Sn–O and Ti–O"}], "optical_modes_by_where_symmetry_allows_them": {"Raman": "6B1 + 2B2", "Raman and infrared": "5A1 + 9E", "neither Raman nor infrared": "2A2"}, "mean_electronic_permittivity": 5.36}, "ground_state": {"method": "r²SCAN", "program": "dft", "energy_above_hull_meV_per_atom": 49, "magnetic_order": "none"}, "notes_on_the_results": {"notes": ["The line at 438 cm⁻¹ is 100% as strong as the strongest, so a small error could make them change places.", "In the vibration at 589 cm⁻¹, with the largest move of an atom taken as 0.1 Å, the first-order changes of length include −0.04 to +0.09 Å for Ti–O (1.95 to 2.01 Å long, and changing most at 2.01) and −0.08 to +0.07 Å for Sn–O (2.03 to 2.07 Å long, and changing most at 2.07).", "For the three strongest lines, the sites with at least 15% of the kinetic energy are: O2 (63%) and O1 (37%) in the A1 line at 589 cm⁻¹; O2 (51%) and O1 (47%) in the E line at 438 cm⁻¹; O1 (58%) and O2 (38%) in the A1 line at 493 cm⁻¹. An element's sites are numbered in the structure's order.", "With a least direct gap of only 2.20 eV in r²SCAN, the Raman strengths are rough, and in our test a gap of 1.2 eV gave ZnO the wrong strongest line. They grow fast as a gap narrows, so any error in the gap shows in them, and a laser of 2.33 eV that is near the real gap, or above it, gives other strengths, by resonance.", "A separate calculation of its harmonic spectrum, by frozen waves, found no imaginary mode at its own wavevectors.", "The remaining notes are on the crystal's structure and ground state.", "Another structure of this formula, one from the Materials Project in space group Cmmm, lies 24 meV per atom below the crystal."]}, "run_times": {"this_property": ["r²SCAN DFPT Γ-point phonons, permittivity and Born charges with their ground state (12 atoms, 5×5×5 k-mesh, further k-points of its own for the field's response): 26 s on 16 vCPUs (AMD EPYC).", "r²SCAN DFPT Γ-point phonons with their ground state (12 atoms, 8×8×8 k-mesh): 53 s on 16 vCPUs (AMD EPYC).", "r²SCAN DFPT Raman tensors and χ⁽²⁾ with their ground state (12 atoms, 4×4×4 k-mesh, further k-points of its own for the field's response): 53 s on 16 vCPUs (AMD EPYC).", "Together these used 35 vCPU-minutes."]}}